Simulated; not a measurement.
{"formula": "KNaNb2O6", "space_group": "Pm", "property": "Bader charges", "method": {"name": "r²SCAN, with Bader's analysis of the density", "program": "our DFT code", "known_error": "In our tests on over 100 crystals, our DFT code's and VASP's mean charges of an element differed by 0.01 e in the median, and by about 0.3 e at most, in perchlorates, where our DFT code's match a calculation with all the electrons."}, "notes": ["A Bader charge is not an oxidation state: in a salt it's usually smaller, and in an alloy it also counts how the atoms share the space.", "Our own script averages the atoms' charges, and gives any maximum of the density on a bond between two like atoms of a non-metal or metalloid to those atoms.", "The remaining notes are on the crystal's structure and ground state.", "The gap in r²SCAN is typically 20 to 30% too narrow, by our tests."], "structure": {"cell": {"a": 4.053, "b": 3.94, "c": 7.973, "beta": 90.42}, "sites": [["K", "1a", 0, 0, 0], ["Na", "1a", 0.0538, 0, 0.492], ["Nb", "1b", 0.5148, 0.5, 0.7421], ["Nb", "1b", 0.5183, 0.5, 0.248], ["O", "1a", 0.4718, 0, 0.2652], ["O", "1a", 0.4679, 0, 0.7565], ["O", "1b", 0.4635, 0.5, 0.5073], ["O", "1b", 0.481, 0.5, 0.0099], ["O", "1b", 0.9719, 0.5, 0.751], ["O", "1b", 0.9753, 0.5, 0.2636]], "relaxed_in": "r²SCAN", "starting_structure": "a calculated one from the Materials Project"}, "values": {"mean_charges_e": {"K": 0.84, "Na": 0.91, "Nb": 2.86, "O": -1.25}, "mean_basin_volumes_Å3": {"K": 15.8, "Na": 8.9, "Nb": 9.1, "O": 14.1}}, "ground_state": {"method": "r²SCAN", "program": "our DFT code", "energy_above_hull_meV_per_atom": 12, "magnetic_order": "none"}, "run_times": {"this_property": ["Our DFT code, r²SCAN single point with Bader charges (10 atoms, 294 k-points): 59 s on 4 vCPUs (Intel Xeon)."]}}